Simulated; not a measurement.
{"formula": "NiCo3O8", "space_group": "C2/m", "property": "a calculation that gave no result", "of": {"calculation": "magnetocrystalline anisotropy", "settings": {"functional": "r2SCAN", "self-consistent": false}}, "method": {"name": "magnetocrystalline anisotropy, for the crystal as relaxed in r²SCAN+U (U = 2.4 eV on Ni and 2.3 eV on Co)", "program": "dft"}, "notes": ["The remaining notes are on the crystal's structure and ground state.", "In our tests on oxides, the gap in r²SCAN with a U missed measured ones by 0.5 eV on average, and was about as often too wide as too narrow.", "r²SCAN+U can choose the wrong magnetic order, or give one to a crystal that really has none.", "With a U, an order of the d orbitals can distort a crystal far more than it really does."], "caution": "The crystal's structure or ground state is in some doubt; see the notes after the results.", "structure": {"cell": {"a": 9.715, "b": 5.495, "c": 5.506, "beta": 123.87}, "sites": [["Ni", "2a", 0, 0, 0], ["Co", "2c", 0, 0, 0.5], ["Co", "4e", 0.25, 0.25, 0], ["O", "4i", 0.2307, 0, 0.2088], ["O", "4i", 0.2339, 0, 0.7593], ["O", "8j", 0.0155, 0.2269, 0.7641]], "relaxed_in": "r²SCAN+U (U = 2.4 eV on Ni and 2.3 eV on Co)", "starting_structure": "a calculated one from the Materials Project"}, "ground_state": {"method": "r²SCAN+U", "program": "dft", "energy_above_hull_meV_per_atom": 213, "magnetic_order": "antiferromagnetic"}, "notes_on_the_results": {"notes": ["The anisotropy is not settled, since the spins' response to spin–orbit coupling comes out unstable. An unstable response may be the method's fault, or the calculated collinear order may be no minimum.", "The remaining notes are on the crystal's structure and ground state.", "The crystal's relaxation began in space group R-3m with 12 atoms in the primitive cell, and didn't keep that symmetry.", "Another structure of this formula, one from the Materials Project in space group R-3m, lies 37 meV per atom below the crystal."]}, "run_times": {"this_calculation": ["r²SCAN single point with force-theorem magnetic anisotropy, stopped by an error, 3 runs (24 atoms, 50 k-points, spin-polarised): 3.0 to 6.3 min each on 16 vCPUs (Intel Xeon), summing to 12 min."]}}